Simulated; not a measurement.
{"formula": "Cs2ReO2S2", "space_group": "C2/c", "property": "effective masses", "method": {"name": "r²SCAN+rVV10 without spin–orbit coupling or phonons, as the bare bands' conductivity masses, averaged over each edge's carriers at 300 K", "program": "The DFT code and BoltzTraP2 26.3.1"}, "notes": ["A carrier's mass is the harmonic mean over directions.", "The distance to the next band is the least at one k-point, among the states within 0.1 eV of the edge.", "Spin–orbit coupling on its heavy atoms can change the masses markedly.", "The moments are held in their order, which a real crystal may have lost at 300 K. Another order, even of nearly the same energy, can halve or double a heavy mass.", "The remaining notes are on the crystal's structure and ground state.", "r²SCAN+rVV10 can choose the wrong magnetic order, or give one to a crystal that really has none."], "caution": "Some of these results are doubtful; see the notes after them.", "values": {"electron_mass_mₑ": 13, "electron_masses_by_direction_mₑ": {"at 3° from [10−1]": 9.1, "along b": 11, "at 10° from [101]": 45}, "electron_density_of_states_mass_mₑ": 11, "effective_density_of_conduction_states_at_300_K_per_cm3": 9.3e+20, "distance_to_the_next_conduction_band_of_its_spin_eV": 0.0, "hole_mass_mₑ": 11, "hole_masses_by_direction_mₑ": {"along b": 7.3, "at 6° from c": 10, "at 6° from the normal to the bc plane": 35}, "hole_density_of_states_mass_mₑ": 9.9, "effective_density_of_valence_states_at_300_K_per_cm3": 7.8e+20, "distance_to_the_next_valence_band_of_its_spin_eV": 0.0}, "structure": {"cell": {"a": 11.636, "b": 7.65, "c": 9.421, "beta": 115.37}, "sites": [["Cs", "8f", 0.1925, 0.0558, 0.3369], ["Re", "4e", 0, 0.5663, 0.25], ["O", "8f", 0.1455, 0.4555, 0.3213], ["S", "8f", 0.0064, 0.2548, 0.9383]], "relaxed_in": "r²SCAN+rVV10", "starting_structure": "a calculated one, made by putting other elements into a structure from the Materials Project or the Crystallography Open Database and relaxing it with the learned potential PET-OMat"}, "ground_state": {"method": "r²SCAN+rVV10", "program": "dft", "energy_above_hull_meV_per_atom": 47, "magnetic_order": "antiferromagnetic"}, "notes_on_the_results": {"notes": ["The gap of these bands, 0.75 eV, is well under HSE06's, 1.69, so their edges may be other states than the real ones, or have other shapes.", "The magnetic cell is twice as large as the crystal's primitive cell. That folds the bands, so the next band can be the same one, brought from another wavevector.", "The remaining notes are on the crystal's structure and ground state.", "Where a spin is spread over several atoms, as here, the gap in r²SCAN+rVV10 was typically about half of HSE06's in our tests."], "on_the_method": {"known_error": "We have no test on magnets or on bands as narrow as its electrons' and holes', whose masses depend strongly on the functional, and whose real carriers often hop as small polarons."}}, "run_times": {"this_property": ["r²SCAN+rVV10 single point with band energies, 6 runs (28 atoms, 60 k-points, spin-polarised): from 37 s (bands at 1 k-point) to 3.7 min (bands at 320 k-points) on 16 vCPUs (Intel Xeon), summing to 13 min.", "BoltzTraP2, band interpolation and Boltzmann transport (28 atoms, 16 bands, 254 irreducible k-points): 4 s on 4 vCPUs (Intel Xeon).", "Together these used 3.5 vCPU-hours."]}}